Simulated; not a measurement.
{"formula": "K3CuF6", "space_group": "P2_1/c", "property": "band gap", "method": {"name": "HSE06, without phonons or spin–orbit coupling", "program": "dft", "known_error": "In our tests on 44 magnetic insulators of 3d metals, HSE06 missed the measured gap, mostly an edge of absorption, by 0.7 eV on average, and was usually too wide."}, "notes": ["Whether the gap is direct is judged in the zone of the magnetic cell, which is twice as large as the crystal's primitive cell and folds its bands.", "Excitations within a partly filled d shell can absorb light far below this gap.", "The remaining notes are on the crystal's structure and ground state.", "r²SCAN can choose the wrong magnetic order, or give one to a crystal that really has none."], "caution": "The crystal's structure or ground state is in some doubt; see the notes after the results.", "values": {"band_gap_eV": 4.37, "gap_type": "direct", "least_direct_gap_eV": 4.37}, "structure": {"cell": {"a": 6.022, "b": 6.182, "c": 10.437, "beta": 124.78}, "sites": [["K", "2a", 0, 0, 0], ["K", "4e", 0.2633, 0.048, 0.7503], ["Cu", "2d", 0.5, 0, 0.5], ["F", "4e", 0.2054, 0.0303, 0.2888], ["F", "4e", 0.2855, 0.6736, 0.0392], ["F", "4e", 0.3839, 0.248, 0.0507]], "relaxed_in": "r²SCAN", "starting_structure": "a calculated one from the Alexandria database"}, "ground_state": {"method": "r²SCAN", "program": "dft", "energy_above_hull_meV_per_atom": 0, "band_gap_eV": 2.33, "magnetic_order": "antiferromagnetic", "kind_of_order_is_decided_in_this_method": false}, "notes_on_the_results": {"notes": ["The remaining notes are on the crystal's structure and ground state.", "The magnetic order is undecided, since the lowest states are too close to rank with confidence.", "The gap depends on the order: in r²SCAN and on the same k-points, another state, with a net moment of 2.0 μB per formula unit, has a gap that is 0.13 eV narrower."]}, "run_times": {"this_property": ["HSE06 single point with band energies (40 atoms, 12 k-points, bands at 7 k-points, spin-polarised): 2.2 min on 32 vCPUs (Intel Xeon)."]}}